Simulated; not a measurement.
{"material": "amorphous Hf₀.₆Ge₀.₄O₂ on 4H-SiC", "family": "amorphous insulators on GaN and silicon carbide", "design": {"channel": "4H-SiC", "host": "Hf", "guest": "Ge", "share": 0.4, "nitrogen": 0}, "what": "one periodic stack of amorphous Hf₀.₆Ge₀.₄O₂ and 4H-SiC(0001), with two interfaces", "formula": "Hf20C120Ge13H24O78Si120", "method": "Quenched from the melt with the learned potential PET-MAD, and partly relaxed in r²SCAN with the channel's inner planes held. The barriers use this stack's line-up, HSE06 edges for the channel, and dielectric-dependent PBE0 edges for the vibrating glass. The channel is two mirrored halves, whose backs are capped with hydrogen and face each other across a gap.", "check_against_measurements": {"summary": "Barriers for holes were compared with 18 photoemission values from three groups, mostly of simple oxides on GaN. A change of insulator within one group's values was 0.63 eV off, against 1.03 eV for predicting no change, but among the metal oxides alone it was hardly better than predicting no change. Barriers for electrons failed the same check (1.6 eV off, no better than no change), and oxynitrides, the interface's own dipole and the other properties are unchecked.", "properties": {"barrier for holes": {"bar": "missed, with an error in a change of 0.63 eV, where 0.5 was allowed and predicting no change gives 1.03", "least_change_taken_as_resolved": "0.65 eV"}}, "failed": {"barrier for electrons": "an error in a change of 1.63 eV, against a bar of 0.50 and 1.60 for predicting no change"}}, "known_limit": "Against 12 measured cases on GaN and SiC, ten of this method's conduction edges were within about 0.8 eV, as often high as low. MgO's was about 3 eV too low, and that of an oxide of Al and Ti 1.5 eV too high. So a change in the barrier for electrons between insulators was no better than predicting none.", "caveats": ["By our own rule, a cell is partly crystallised if its cations' strongest Bragg peak is over half a perfect crystal's. Glassy ones have 0.15 to 0.4 of it, and some lie between.", "The hybrid's gaps of these glasses can miss those of real films by about 2 eV either way. Silica's is 9.9 eV against a measured 8.9 (Afanas'ev and Stesmans, 2000), and MgO's barriers on GaN are 2.3 eV for holes and 0.1 for electrons, against a measured 1.2 and 2.8 (Supardan and colleagues, 2019)."], "against_photoemission": "This very pair wasn't compared. In the check's HfO₂ on 4H-SiC, the insulator's conduction edge over the channel's valence edge is 0.23 eV above one group's measured value, and the barrier for holes is 0.57 eV above one group's measured value. This design may miss by another amount.", "quench_ps": 13.8, "partly_crystallised": false, "strongest_bragg_peak_of_the_cations": 0.23, "barriers_ev": {"electrons": 0.83, "holes": 2.267}, "r2scan_gap_at_one_k_point_ev": 2.527, "largest_force_left_ev_angstrom": 0.756, "structure_from_learned_potential": {"lattice_angstrom": [[9.228, 5.328, 0.0], [-9.228, 5.328, 0.0], [0.0, 0.0, 45.625]], "sites_fractional": [["Si", 1.0, 0.5034, 0.5998], ["Si", 0.1679, 0.8393, 0.601], ["Si", 0.9975, 0.0033, 0.6007], ["Si", 0.1702, 0.3394, 0.6014], ["Si", 0.3307, 0.6707, 0.6012], ["Si", 0.333, 0.1706, 0.6015], ["Si", 0.5035, 0.5033, 0.6005], ["Si", 0.6684, 0.8377, 0.6007], ["Si", 0.5001, 0.0034, 0.6007], ["Si", 0.6683, 0.3367, 0.6006], ["Si", 0.8303, 0.6658, 0.6011], ["Si", 0.8347, 0.1695, 0.5999], ["C", 0.1664, 0.6718, 0.5864], ["C", 0.3338, 0.0051, 0.5867], ["C", 0.1656, 0.1696, 0.5875], ["C", 0.336, 0.5047, 0.5874], ["C", 0.5002, 0.8352, 0.5873], ["C", 0.4999, 0.335, 0.5868], ["C", 0.6671, 0.6702, 0.5869], ["C", 0.8335, 0.0024, 0.586], ["C", 0.6678, 0.1699, 0.5871], ["C", 0.8333, 0.5025, 0.5862], ["C", 0.9981, 0.8355, 0.588], ["C", 0.0025, 0.3361, 0.5868], ["Si", 0.1668, 0.6679, 0.5455], ["Si", 0.3335, 0.001, 0.5457], ["Si", 0.1663, 0.1672, 0.5458], ["Si", 0.3338, 0.5009, 0.5458], ["Si", 0.4999, 0.8333, 0.5458], ["Si", 0.4998, 0.3332, 0.5456], ["Si", 0.6665, 0.6672, 0.5456], ["Si", 0.8334, 0.0002, 0.5452], ["Si", 0.6667, 0.1673, 0.5457], ["Si", 0.8332, 0.5005, 0.5454], ["Si", 0.9995, 0.8334, 0.546], ["Si", 0.0007, 0.3336, 0.5456], ["C", 0.1667, 0.5, 0.5318], ["C", 0.3333, 0.8333, 0.5318], ["C", 0.1667, 1.0, 0.5318], ["C", 0.3333, 0.3333, 0.5318], ["C", 0.5, 0.6667, 0.5318], ["C", 0.5, 0.1667, 0.5318], ["C", 0.6667, 0.5, 0.5318], ["C", 0.8333, 0.8333, 0.5318], ["C", 0.6667, 1.0, 0.5318], ["C", 0.8333, 0.3333, 0.5318], ["C", 0.0, 0.6667, 0.5318], ["C", 0.0, 0.1667, 0.5318], ["Si", 0.1667, 0.5, 0.4903], ["Si", 0.3333, 0.8333, 0.4903], ["Si", 0.1667, 1.0, 0.4903], ["Si", 0.3333, 0.3333, 0.4903], ["Si", 0.5, 0.6667, 0.4903], ["Si", 0.5, 0.1667, 0.4903], ["Si", 0.6667, 0.5, 0.4903], ["Si", 0.8333, 0.8333, 0.4903], ["Si", 0.6667, 1.0, 0.4903], ["Si", 0.8333, 0.3333, 0.4903], ["Si", 0.0, 0.6667, 0.4903], ["Si", 0.0, 0.1667, 0.4903], ["C", 0.1667, 0.6667, 0.4764], ["C", 0.3333, 0.0, 0.4764], ["C", 0.1667, 0.1667, 0.4764], ["C", 0.3333, 0.5, 0.4764], ["C", 0.5, 0.8333, 0.4764], ["C", 0.5, 0.3333, 0.4764], ["C", 0.6667, 0.6667, 0.4764], ["C", 0.8333, 0.0, 0.4764], ["C", 0.6667, 0.1667, 0.4764], ["C", 0.8333, 0.5, 0.4764], ["C", 0.0, 0.8333, 0.4764], ["C", 0.0, 0.3333, 0.4764], ["Si", 0.1667, 0.6667, 0.4351], ["Si", 0.3333, 0.0, 0.4351], ["Si", 0.1667, 0.1667, 0.4351], ["Si", 0.3333, 0.5, 0.4351], ["Si", 0.5, 0.8333, 0.4351], ["Si", 0.5, 0.3333, 0.4351], ["Si", 0.6667, 0.6667, 0.4351], ["Si", 0.8333, 0.0, 0.4351], ["Si", 0.6667, 0.1667, 0.4351], ["Si", 0.8333, 0.5, 0.4351], ["Si", 0.0, 0.8333, 0.4351], ["Si", 0.0, 0.3333, 0.4351], ["C", 1.0, 0.5, 0.4214], ["C", 0.1667, 0.8333, 0.4214], ["C", 0.0, 0.0, 0.4214], ["C", 0.1667, 0.3333, 0.4214], ["C", 0.3333, 0.6667, 0.4214], ["C", 0.3333, 0.1667, 0.4214], ["C", 0.5, 0.5, 0.4214], ["C", 0.6667, 0.8333, 0.4214], ["C", 0.5, 1.0, 0.4214], ["C", 0.6667, 0.3333, 0.4214], ["C", 0.8333, 0.6667, 0.4214], ["C", 0.8333, 0.1667, 0.4214], ["Si", 1.0, 0.5, 0.3799], ["Si", 0.1667, 0.8333, 0.3799], ["Si", 0.0, 0.0, 0.3799], ["Si", 0.1667, 0.3333, 0.3799], ["Si", 0.3333, 0.6667, 0.3799], ["Si", 0.3333, 0.1667, 0.3799], ["Si", 0.5, 0.5, 0.3799], ["Si", 0.6667, 0.8333, 0.3799], ["Si", 0.5, 1.0, 0.3799], ["Si", 0.6667, 0.3333, 0.3799], ["Si", 0.8333, 0.6667, 0.3799], ["Si", 0.8333, 0.1667, 0.3799], ["C", 0.1667, 0.6667, 0.3661], ["C", 0.3333, 0.0, 0.3661], ["C", 0.1667, 0.1667, 0.3661], ["C", 0.3333, 0.5, 0.3661], ["C", 0.5, 0.8333, 0.3661], ["C", 0.5, 0.3333, 0.3661], ["C", 0.6667, 0.6667, 0.3661], ["C", 0.8333, 0.0, 0.3661], ["C", 0.6667, 0.1667, 0.3661], ["C", 0.8333, 0.5, 0.3661], ["C", 0.0, 0.8333, 0.3661], ["C", 0.0, 0.3333, 0.3661], ["H", 0.1667, 0.6667, 0.3426], ["H", 0.3333, 0.0, 0.3426], ["H", 0.1667, 0.1667, 0.3426], ["H", 0.3333, 0.5, 0.3426], ["H", 0.5, 0.8333, 0.3426], ["H", 0.5, 0.3333, 0.3426], ["H", 0.6667, 0.6667, 0.3426], ["H", 0.8333, 0.0, 0.3426], ["H", 0.6667, 0.1667, 0.3426], ["H", 0.8333, 0.5, 0.3426], ["H", 0.0, 0.8333, 0.3426], ["H", 0.0, 0.3333, 0.3426], ["Si", 0.9975, 0.4968, 0.9976], ["Si", 0.1689, 0.8369, 0.9987], ["Si", 0.9965, 0.9962, 0.999], ["Si", 0.165, 0.3325, 0.0009], ["Si", 0.3356, 0.6679, 0.9983], ["Si", 0.3309, 0.1682, 0.0006], ["Si", 0.4962, 0.4992, 0.9989], ["Si", 0.6664, 0.8419, 0.9992], ["Si", 0.4978, 0.0009, 0.0007], ["Si", 0.6647, 0.3359, 0.9997], ["Si", 0.8388, 0.6672, 0.9988], ["Si", 0.8312, 0.1667, 0.0022], ["C", 0.1655, 0.6657, 0.0117], ["C", 0.3329, 0.0023, 0.0143], ["C", 0.1632, 0.1648, 0.0139], ["C", 0.3318, 0.5001, 0.014], ["C", 0.4983, 0.8347, 0.0144], ["C", 0.4981, 0.3348, 0.0139], ["C", 0.6675, 0.6694, 0.0114], ["C", 0.8336, 0.001, 0.0145], ["C", 0.6645, 0.1683, 0.0144], ["C", 0.8341, 0.4998, 0.0137], ["C", 0.001, 0.8334, 0.0139], ["C", 0.9994, 0.3344, 0.0141], ["Si", 0.1662, 0.6663, 0.0539], ["Si", 0.3331, 0.0002, 0.0552], ["Si", 0.1658, 0.1659, 0.0551], ["Si", 0.3333, 0.5003, 0.0549], ["Si", 0.4995, 0.8333, 0.0551], ["Si", 0.4997, 0.3338, 0.055], ["Si", 0.6669, 0.6672, 0.054], ["Si", 0.8334, 0.9996, 0.0553], ["Si", 0.666, 0.167, 0.0553], ["Si", 0.834, 0.5002, 0.0547], ["Si", 0.0002, 0.8332, 0.0548], ["Si", 0.0002, 0.3342, 0.0552], ["C", 0.1667, 0.5, 0.0689], ["C", 0.3333, 0.8333, 0.0689], ["C", 0.1667, 1.0, 0.0689], ["C", 0.3333, 0.3333, 0.0689], ["C", 0.5, 0.6667, 0.0689], ["C", 0.5, 0.1667, 0.0689], ["C", 0.6667, 0.5, 0.0689], ["C", 0.8333, 0.8333, 0.0689], ["C", 0.6667, 1.0, 0.0689], ["C", 0.8333, 0.3333, 0.0689], ["C", 0.0, 0.6667, 0.0689], ["C", 0.0, 0.1667, 0.0689], ["Si", 0.1667, 0.5, 0.1104], ["Si", 0.3333, 0.8333, 0.1104], ["Si", 0.1667, 1.0, 0.1104], ["Si", 0.3333, 0.3333, 0.1104], ["Si", 0.5, 0.6667, 0.1104], ["Si", 0.5, 0.1667, 0.1104], ["Si", 0.6667, 0.5, 0.1104], ["Si", 0.8333, 0.8333, 0.1104], ["Si", 0.6667, 1.0, 0.1104], ["Si", 0.8333, 0.3333, 0.1104], ["Si", 0.0, 0.6667, 0.1104], ["Si", 0.0, 0.1667, 0.1104], ["C", 0.1667, 0.6667, 0.1242], ["C", 0.3333, 0.0, 0.1242], ["C", 0.1667, 0.1667, 0.1242], ["C", 0.3333, 0.5, 0.1242], ["C", 0.5, 0.8333, 0.1242], ["C", 0.5, 0.3333, 0.1242], ["C", 0.6667, 0.6667, 0.1242], ["C", 0.8333, 0.0, 0.1242], ["C", 0.6667, 0.1667, 0.1242], ["C", 0.8333, 0.5, 0.1242], ["C", 0.0, 0.8333, 0.1242], ["C", 0.0, 0.3333, 0.1242], ["Si", 0.1667, 0.6667, 0.1656], ["Si", 0.3333, 0.0, 0.1656], ["Si", 0.1667, 0.1667, 0.1656], ["Si", 0.3333, 0.5, 0.1656], ["Si", 0.5, 0.8333, 0.1656], ["Si", 0.5, 0.3333, 0.1656], ["Si", 0.6667, 0.6667, 0.1656], ["Si", 0.8333, 0.0, 0.1656], ["Si", 0.6667, 0.1667, 0.1656], ["Si", 0.8333, 0.5, 0.1656], ["Si", 0.0, 0.8333, 0.1656], ["Si", 0.0, 0.3333, 0.1656], ["C", 1.0, 0.5, 0.1792], ["C", 0.1667, 0.8333, 0.1792], ["C", 0.0, 0.0, 0.1792], ["C", 0.1667, 0.3333, 0.1792], ["C", 0.3333, 0.6667, 0.1792], ["C", 0.3333, 0.1667, 0.1792], ["C", 0.5, 0.5, 0.1792], ["C", 0.6667, 0.8333, 0.1792], ["C", 0.5, 1.0, 0.1792], ["C", 0.6667, 0.3333, 0.1792], ["C", 0.8333, 0.6667, 0.1792], ["C", 0.8333, 0.1667, 0.1792], ["Si", 1.0, 0.5, 0.2207], ["Si", 0.1667, 0.8333, 0.2207], ["Si", 0.0, 0.0, 0.2207], ["Si", 0.1667, 0.3333, 0.2207], ["Si", 0.3333, 0.6667, 0.2207], ["Si", 0.3333, 0.1667, 0.2207], ["Si", 0.5, 0.5, 0.2207], ["Si", 0.6667, 0.8333, 0.2207], ["Si", 0.5, 1.0, 0.2207], ["Si", 0.6667, 0.3333, 0.2207], ["Si", 0.8333, 0.6667, 0.2207], ["Si", 0.8333, 0.1667, 0.2207], ["C", 0.1667, 0.6667, 0.2346], ["C", 0.3333, 0.0, 0.2346], ["C", 0.1667, 0.1667, 0.2346], ["C", 0.3333, 0.5, 0.2346], ["C", 0.5, 0.8333, 0.2346], ["C", 0.5, 0.3333, 0.2346], ["C", 0.6667, 0.6667, 0.2346], ["C", 0.8333, 0.0, 0.2346], ["C", 0.6667, 0.1667, 0.2346], ["C", 0.8333, 0.5, 0.2346], ["C", 0.0, 0.8333, 0.2346], ["C", 0.0, 0.3333, 0.2346], ["H", 0.1667, 0.6667, 0.258], ["H", 0.3333, 0.0, 0.258], ["H", 0.1667, 0.1667, 0.258], ["H", 0.3333, 0.5, 0.258], ["H", 0.5, 0.8333, 0.258], ["H", 0.5, 0.3333, 0.258], ["H", 0.6667, 0.6667, 0.258], ["H", 0.8333, 0.0, 0.258], ["H", 0.6667, 0.1667, 0.258], ["H", 0.8333, 0.5, 0.258], ["H", 0.0, 0.8333, 0.258], ["H", 0.0, 0.3333, 0.258], ["O", 0.3266, 0.1741, 0.9646], ["O", 0.4359, 0.3306, 0.8567], ["O", 0.5663, 0.6938, 0.8652], ["Ge", 0.2883, 0.9804, 0.7908], ["Hf", 0.7169, 0.4772, 0.8041], ["Hf", 0.8463, 0.203, 0.7161], ["O", 0.407, 0.7833, 0.8266], ["O", 0.4542, 0.9829, 0.7797], ["Ge", 0.9388, 0.0659, 0.8769], ["Ge", 0.3679, 0.3114, 0.773], ["Hf", 0.1319, 0.4903, 0.6648], ["O", 0.4761, 0.7217, 0.7407], ["O", 0.6669, 0.4375, 0.8986], ["O", 0.369, 0.2124, 0.9098], ["O", 0.5169, 0.4968, 0.6365], ["O", 0.703, 0.2648, 0.7137], ["O", 0.9148, 0.653, 0.9071], ["O", 0.3122, 0.6721, 0.6367], ["O", 0.2521, 0.4591, 0.8401], ["Hf", 0.5436, 0.8735, 0.8663], ["Hf", 0.7425, 0.6556, 0.882], ["O", 0.5764, 0.101, 0.859], ["O", 0.142, 0.6695, 0.6849], ["Ge", 0.9872, 0.6752, 0.6981], ["Ge", 0.4819, 0.6797, 0.7032], ["Ge", 0.826, 0.0086, 0.6542], ["O", 0.837, 0.1587, 0.6356], ["O", 0.6596, 0.865, 0.9642], ["O", 0.5454, 0.3977, 0.6842], ["O", 0.8258, 0.1642, 0.9667], ["O", 0.8618, 0.0864, 0.9157], ["O", 0.0938, 0.6068, 0.8451], ["Hf", 0.9522, 0.8388, 0.9296], ["Hf", 0.3275, 0.0278, 0.9354], ["Ge", 0.7536, 0.1927, 0.8418], ["O", 0.1913, 0.3601, 0.6375], ["O", 0.7255, 0.1089, 0.8071], ["O", 0.4886, 0.825, 0.6861], ["Hf", 0.1569, 0.0035, 0.6692], ["O", 0.3561, 0.6694, 0.9634], ["Ge", 0.0788, 0.4364, 0.8384], ["O", 0.8632, 0.6632, 0.9635], ["O", 0.7232, 0.3441, 0.8337], ["O", 0.1774, 0.8592, 0.6366], ["O", 0.1974, 0.1857, 0.688], ["O", 0.3393, 0.8366, 0.8775], ["O", 0.7062, 0.0563, 0.7486], ["O", 0.1574, 0.3249, 0.9651], ["O", 0.8994, 0.8448, 0.7585], ["O", 0.5226, 0.0997, 0.9139], ["O", 0.8173, 0.3037, 0.9185], ["Hf", 0.4571, 0.504, 0.84], ["O", 0.9191, 0.631, 0.7954], ["O", 0.7062, 0.7007, 0.9235], ["O", 0.4393, 0.3128, 0.739], ["O", 0.9638, 0.6268, 0.7352], ["O", 0.3186, 0.1781, 0.6373], ["O", 0.147, 0.948, 0.9137], ["O", 0.4975, 0.0092, 0.9649], ["Hf", 0.9856, 0.2876, 0.9348], ["O", 0.1841, 0.8586, 0.9638], ["O", 0.9825, 0.4724, 0.9615], ["O", 0.8847, 0.8681, 0.8865], ["O", 0.6729, 0.3461, 0.6363], ["Hf", 0.6879, 0.7352, 0.7527], ["Ge", 0.9844, 0.7426, 0.7649], ["O", 0.6862, 0.8521, 0.6367], ["O", 0.5614, 0.8659, 0.9108], ["O", 0.7567, 0.0232, 0.8589], ["Hf", 0.3499, 0.8567, 0.6641], ["Hf", 0.3138, 0.3403, 0.9313], ["O", 0.9863, 0.0055, 0.6378], ["O", 0.9862, 0.3378, 0.7452], ["O", 0.3121, 0.9874, 0.6871], ["O", 0.1734, 0.8626, 0.7644], ["Hf", 0.5197, 0.6863, 0.9358], ["O", 0.9993, 0.8387, 0.6905], ["O", 0.8251, 0.029, 0.6909], ["O", 0.8149, 0.6515, 0.6369], ["O", 0.9831, 0.9776, 0.9639], ["O", 0.988, 0.3359, 0.6863], ["O", 0.6921, 0.5552, 0.7589], ["O", 0.9324, 0.3016, 0.8584], ["O", 0.3336, 0.5178, 0.6878], ["Hf", 0.4281, 0.7674, 0.781], ["O", 0.479, 0.4942, 0.9633], ["O", 0.5923, 0.7422, 0.7903], ["O", 0.2339, 0.6025, 0.7761], ["O", 0.1396, 0.3073, 0.9096], ["Ge", 0.6527, 0.1341, 0.7753], ["O", 0.4903, 0.4366, 0.7991], ["Hf", 0.3474, 0.3482, 0.6674], ["Hf", 0.8105, 0.4763, 0.9337], ["Ge", 0.1142, 0.4155, 0.7721], ["O", 0.8096, 0.5332, 0.6884], ["O", 0.2254, 0.9044, 0.8253], ["Ge", 0.2505, 0.7756, 0.8447], ["O", 0.6585, 0.3013, 0.7716], ["O", 0.0022, 0.498, 0.6348], ["O", 0.2191, 0.3325, 0.7692], ["O", 0.492, 0.9963, 0.6358], ["O", 0.6654, 0.3494, 0.9646], ["O", 0.6915, 0.5802, 0.8391], ["O", 0.4124, 0.5202, 0.9098], ["Ge", 0.6889, 0.4933, 0.6571], ["Hf", 0.6451, 0.4023, 0.7257], ["O", 0.3063, 0.1483, 0.7921], ["Hf", 0.5304, 0.2477, 0.8808], ["Hf", 0.665, 0.0543, 0.9336], ["O", 0.0075, 0.3724, 0.8035], ["O", 0.6394, 0.671, 0.709]]}, "structure_after_r2scan": {"lattice_angstrom": [[9.228, 5.328, 0.0], [-9.228, 5.328, 0.0], [0.0, 0.0, 45.625]], "sites_fractional": [["Si", 1.0, 0.5003, 0.6], ["Si", 0.1691, 0.836, 0.6012], ["Si", 0.9986, 0.0004, 0.6005], ["Si", 0.1705, 0.3364, 0.6011], ["Si", 0.3314, 0.6675, 0.6013], ["Si", 0.3335, 0.1674, 0.601], ["Si", 0.5043, 0.501, 0.6], ["Si", 0.6684, 0.8347, 0.6004], ["Si", 0.5012, 0.0002, 0.6009], ["Si", 0.6684, 0.3331, 0.5997], ["Si", 0.8315, 0.6644, 0.6005], ["Si", 0.8353, 0.1672, 0.5999], ["C", 0.1666, 0.6687, 0.5869], ["C", 0.3349, 0.0022, 0.5871], ["C", 0.1662, 0.1673, 0.5876], ["C", 0.3363, 0.5022, 0.5876], ["C", 0.5003, 0.8325, 0.5874], ["C", 0.5001, 0.3325, 0.5866], ["C", 0.6676, 0.6682, 0.5867], ["C", 0.8342, 0.0003, 0.5862], ["C", 0.6681, 0.1666, 0.5871], ["C", 0.8341, 0.5004, 0.5862], ["C", 1.0, 0.8336, 0.5881], ["C", 0.0028, 0.334, 0.5871], ["Si", 0.1667, 0.6674, 0.5457], ["Si", 0.3337, 0.0005, 0.5457], ["Si", 0.1663, 0.1668, 0.5457], ["Si", 0.334, 0.5006, 0.5458], ["Si", 0.4997, 0.8327, 0.5458], ["Si", 0.4997, 0.3327, 0.5454], ["Si", 0.6665, 0.6669, 0.5454], ["Si", 0.8335, 0.9999, 0.5452], ["Si", 0.6667, 0.1665, 0.5456], ["Si", 0.8336, 0.5002, 0.5453], ["Si", 0.9999, 0.8331, 0.5459], ["Si", 0.0007, 0.3332, 0.5456], ["C", 0.1667, 0.5, 0.5318], ["C", 0.3333, 0.8333, 0.5318], ["C", 0.1667, 1.0, 0.5318], ["C", 0.3333, 0.3333, 0.5318], ["C", 0.5, 0.6667, 0.5318], ["C", 0.5, 0.1667, 0.5318], ["C", 0.6667, 0.5, 0.5318], ["C", 0.8333, 0.8333, 0.5318], ["C", 0.6667, 1.0, 0.5318], ["C", 0.8333, 0.3333, 0.5318], ["C", 0.0, 0.6667, 0.5318], ["C", 0.0, 0.1667, 0.5318], ["Si", 0.1667, 0.5, 0.4903], ["Si", 0.3333, 0.8333, 0.4903], ["Si", 0.1667, 1.0, 0.4903], ["Si", 0.3333, 0.3333, 0.4903], ["Si", 0.5, 0.6667, 0.4903], ["Si", 0.5, 0.1667, 0.4903], ["Si", 0.6667, 0.5, 0.4903], ["Si", 0.8333, 0.8333, 0.4903], ["Si", 0.6667, 1.0, 0.4903], ["Si", 0.8333, 0.3333, 0.4903], ["Si", 0.0, 0.6667, 0.4903], ["Si", 0.0, 0.1667, 0.4903], ["C", 0.1667, 0.6667, 0.4764], ["C", 0.3333, 0.0, 0.4764], ["C", 0.1667, 0.1667, 0.4764], ["C", 0.3333, 0.5, 0.4764], ["C", 0.5, 0.8333, 0.4764], ["C", 0.5, 0.3333, 0.4764], ["C", 0.6667, 0.6667, 0.4764], ["C", 0.8333, 0.0, 0.4764], ["C", 0.6667, 0.1667, 0.4764], ["C", 0.8333, 0.5, 0.4764], ["C", 0.0, 0.8333, 0.4764], ["C", 0.0, 0.3333, 0.4764], ["Si", 0.1667, 0.6667, 0.4351], ["Si", 0.3333, 0.0, 0.4351], ["Si", 0.1667, 0.1667, 0.4351], ["Si", 0.3333, 0.5, 0.4351], ["Si", 0.5, 0.8333, 0.4351], ["Si", 0.5, 0.3333, 0.4351], ["Si", 0.6667, 0.6667, 0.4351], ["Si", 0.8333, 0.0, 0.4351], ["Si", 0.6667, 0.1667, 0.4351], ["Si", 0.8333, 0.5, 0.4351], ["Si", 0.0, 0.8333, 0.4351], ["Si", 0.0, 0.3333, 0.4351], ["C", 1.0, 0.5, 0.4214], ["C", 0.1667, 0.8333, 0.4214], ["C", 0.0, 0.0, 0.4214], ["C", 0.1667, 0.3333, 0.4214], ["C", 0.3333, 0.6667, 0.4214], ["C", 0.3333, 0.1667, 0.4214], ["C", 0.5, 0.5, 0.4214], ["C", 0.6667, 0.8333, 0.4214], ["C", 0.5, 1.0, 0.4214], ["C", 0.6667, 0.3333, 0.4214], ["C", 0.8333, 0.6667, 0.4214], ["C", 0.8333, 0.1667, 0.4214], ["Si", 1.0, 0.5, 0.3799], ["Si", 0.1667, 0.8333, 0.3799], ["Si", 0.0, 0.0, 0.3799], ["Si", 0.1667, 0.3333, 0.3799], ["Si", 0.3333, 0.6667, 0.3799], ["Si", 0.3333, 0.1667, 0.3799], ["Si", 0.5, 0.5, 0.3799], ["Si", 0.6667, 0.8333, 0.3799], ["Si", 0.5, 1.0, 0.3799], ["Si", 0.6667, 0.3333, 0.3799], ["Si", 0.8333, 0.6667, 0.3799], ["Si", 0.8333, 0.1667, 0.3799], ["C", 0.1667, 0.6667, 0.3661], ["C", 0.3333, 0.0, 0.3661], ["C", 0.1667, 0.1667, 0.3661], ["C", 0.3333, 0.5, 0.3661], ["C", 0.5, 0.8333, 0.3661], ["C", 0.5, 0.3333, 0.3661], ["C", 0.6667, 0.6667, 0.3661], ["C", 0.8333, 0.0, 0.3661], ["C", 0.6667, 0.1667, 0.3661], ["C", 0.8333, 0.5, 0.3661], ["C", 0.0, 0.8333, 0.3661], ["C", 0.0, 0.3333, 0.3661], ["H", 0.1667, 0.6667, 0.3426], ["H", 0.3333, 0.0, 0.3426], ["H", 0.1667, 0.1667, 0.3426], ["H", 0.3333, 0.5, 0.3426], ["H", 0.5, 0.8333, 0.3426], ["H", 0.5, 0.3333, 0.3426], ["H", 0.6667, 0.6667, 0.3426], ["H", 0.8333, 0.0, 0.3426], ["H", 0.6667, 0.1667, 0.3426], ["H", 0.8333, 0.5, 0.3426], ["H", 0.0, 0.8333, 0.3426], ["H", 0.0, 0.3333, 0.3426], ["Si", 0.9973, 0.497, 0.9988], ["Si", 0.1656, 0.8366, 0.999], ["Si", 0.9961, 0.9979, 0.9992], ["Si", 0.1644, 0.3327, 0.0005], ["Si", 0.335, 0.6669, 0.9988], ["Si", 0.3298, 0.1676, 0.0013], ["Si", 0.4936, 0.4948, 0.9993], ["Si", 0.6633, 0.8353, 0.0003], ["Si", 0.4949, 0.9985, 0.0028], ["Si", 0.6651, 0.3359, 0.9995], ["Si", 0.8382, 0.6672, 0.9995], ["Si", 0.8287, 0.1656, 0.0027], ["C", 0.1656, 0.6669, 0.0114], ["C", 0.3299, 0.0007, 0.0144], ["C", 0.1625, 0.1656, 0.0136], ["C", 0.3306, 0.499, 0.0138], ["C", 0.4974, 0.8327, 0.0148], ["C", 0.498, 0.333, 0.0138], ["C", 0.6655, 0.6654, 0.0113], ["C", 0.8313, 0.9992, 0.014], ["C", 0.663, 0.1677, 0.0143], ["C", 0.8332, 0.4995, 0.0137], ["C", 0.9995, 0.8343, 0.0138], ["C", 0.9983, 0.3328, 0.0138], ["Si", 0.1662, 0.6667, 0.0541], ["Si", 0.3322, 0.9999, 0.0555], ["Si", 0.1656, 0.1662, 0.0551], ["Si", 0.3328, 0.4997, 0.055], ["Si", 0.4994, 0.8328, 0.0555], ["Si", 0.4998, 0.3335, 0.0551], ["Si", 0.6664, 0.6662, 0.0543], ["Si", 0.8331, 0.9994, 0.0553], ["Si", 0.666, 0.1673, 0.0555], ["Si", 0.8336, 0.5, 0.0549], ["Si", 0.0001, 0.8335, 0.055], ["Si", 0.0001, 0.3337, 0.0553], ["C", 0.1667, 0.5, 0.0689], ["C", 0.3333, 0.8333, 0.0689], ["C", 0.1667, 1.0, 0.0689], ["C", 0.3333, 0.3333, 0.0689], ["C", 0.5, 0.6667, 0.0689], ["C", 0.5, 0.1667, 0.0689], ["C", 0.6667, 0.5, 0.0689], ["C", 0.8333, 0.8333, 0.0689], ["C", 0.6667, 1.0, 0.0689], ["C", 0.8333, 0.3333, 0.0689], ["C", 0.0, 0.6667, 0.0689], ["C", 0.0, 0.1667, 0.0689], ["Si", 0.1667, 0.5, 0.1104], ["Si", 0.3333, 0.8333, 0.1104], ["Si", 0.1667, 1.0, 0.1104], ["Si", 0.3333, 0.3333, 0.1104], ["Si", 0.5, 0.6667, 0.1104], ["Si", 0.5, 0.1667, 0.1104], ["Si", 0.6667, 0.5, 0.1104], ["Si", 0.8333, 0.8333, 0.1104], ["Si", 0.6667, 1.0, 0.1104], ["Si", 0.8333, 0.3333, 0.1104], ["Si", 0.0, 0.6667, 0.1104], ["Si", 0.0, 0.1667, 0.1104], ["C", 0.1667, 0.6667, 0.1242], ["C", 0.3333, 0.0, 0.1242], ["C", 0.1667, 0.1667, 0.1242], ["C", 0.3333, 0.5, 0.1242], ["C", 0.5, 0.8333, 0.1242], ["C", 0.5, 0.3333, 0.1242], ["C", 0.6667, 0.6667, 0.1242], ["C", 0.8333, 0.0, 0.1242], ["C", 0.6667, 0.1667, 0.1242], ["C", 0.8333, 0.5, 0.1242], ["C", 0.0, 0.8333, 0.1242], ["C", 0.0, 0.3333, 0.1242], ["Si", 0.1667, 0.6667, 0.1656], ["Si", 0.3333, 0.0, 0.1656], ["Si", 0.1667, 0.1667, 0.1656], ["Si", 0.3333, 0.5, 0.1656], ["Si", 0.5, 0.8333, 0.1656], ["Si", 0.5, 0.3333, 0.1656], ["Si", 0.6667, 0.6667, 0.1656], ["Si", 0.8333, 0.0, 0.1656], ["Si", 0.6667, 0.1667, 0.1656], ["Si", 0.8333, 0.5, 0.1656], ["Si", 0.0, 0.8333, 0.1656], ["Si", 0.0, 0.3333, 0.1656], ["C", 1.0, 0.5, 0.1792], ["C", 0.1667, 0.8333, 0.1792], ["C", 0.0, 0.0, 0.1792], ["C", 0.1667, 0.3333, 0.1792], ["C", 0.3333, 0.6667, 0.1792], ["C", 0.3333, 0.1667, 0.1792], ["C", 0.5, 0.5, 0.1792], ["C", 0.6667, 0.8333, 0.1792], ["C", 0.5, 1.0, 0.1792], ["C", 0.6667, 0.3333, 0.1792], ["C", 0.8333, 0.6667, 0.1792], ["C", 0.8333, 0.1667, 0.1792], ["Si", 1.0, 0.5, 0.2207], ["Si", 0.1667, 0.8333, 0.2207], ["Si", 0.0, 0.0, 0.2207], ["Si", 0.1667, 0.3333, 0.2207], ["Si", 0.3333, 0.6667, 0.2207], ["Si", 0.3333, 0.1667, 0.2207], ["Si", 0.5, 0.5, 0.2207], ["Si", 0.6667, 0.8333, 0.2207], ["Si", 0.5, 1.0, 0.2207], ["Si", 0.6667, 0.3333, 0.2207], ["Si", 0.8333, 0.6667, 0.2207], ["Si", 0.8333, 0.1667, 0.2207], ["C", 0.1667, 0.6667, 0.2346], ["C", 0.3333, 0.0, 0.2346], ["C", 0.1667, 0.1667, 0.2346], ["C", 0.3333, 0.5, 0.2346], ["C", 0.5, 0.8333, 0.2346], ["C", 0.5, 0.3333, 0.2346], ["C", 0.6667, 0.6667, 0.2346], ["C", 0.8333, 0.0, 0.2346], ["C", 0.6667, 0.1667, 0.2346], ["C", 0.8333, 0.5, 0.2346], ["C", 0.0, 0.8333, 0.2346], ["C", 0.0, 0.3333, 0.2346], ["H", 0.1667, 0.6667, 0.258], ["H", 0.3333, 0.0, 0.258], ["H", 0.1667, 0.1667, 0.258], ["H", 0.3333, 0.5, 0.258], ["H", 0.5, 0.8333, 0.258], ["H", 0.5, 0.3333, 0.258], ["H", 0.6667, 0.6667, 0.258], ["H", 0.8333, 0.0, 0.258], ["H", 0.6667, 0.1667, 0.258], ["H", 0.8333, 0.5, 0.258], ["H", 0.0, 0.8333, 0.258], ["H", 0.0, 0.3333, 0.258], ["O", 0.3249, 0.1718, 0.965], ["O", 0.4681, 0.3208, 0.8569], ["O", 0.5848, 0.6811, 0.8646], ["Ge", 0.285, 0.9356, 0.791], ["Hf", 0.7327, 0.435, 0.8074], ["Hf", 0.8517, 0.1882, 0.7169], ["O", 0.4038, 0.7452, 0.8291], ["O", 0.4528, 0.9371, 0.7821], ["Ge", 0.9327, 0.0803, 0.8872], ["Ge", 0.3887, 0.2739, 0.7741], ["Hf", 0.1314, 0.4821, 0.6646], ["O", 0.4826, 0.7038, 0.744], ["O", 0.6903, 0.4502, 0.8971], ["O", 0.4075, 0.2279, 0.9119], ["O", 0.5185, 0.4932, 0.6363], ["O", 0.7197, 0.2662, 0.7183], ["O", 0.9348, 0.6732, 0.908], ["O", 0.3144, 0.6656, 0.6373], ["O", 0.279, 0.431, 0.8409], ["Hf", 0.5393, 0.8491, 0.8675], ["Hf", 0.7659, 0.6658, 0.8828], ["O", 0.5803, 0.0675, 0.8603], ["O", 0.146, 0.6624, 0.6854], ["Ge", 0.9875, 0.665, 0.6962], ["Ge", 0.4846, 0.6627, 0.7057], ["Ge", 0.8284, 0.0034, 0.6531], ["O", 0.8396, 0.1558, 0.6358], ["O", 0.6538, 0.8472, 0.9643], ["O", 0.5466, 0.3894, 0.683], ["O", 0.818, 0.1627, 0.9664], ["O", 0.8321, 0.0934, 0.9165], ["O", 0.0979, 0.554, 0.8487], ["Hf", 0.0038, 0.8538, 0.9335], ["Hf", 0.3556, 0.0411, 0.9366], ["Ge", 0.7601, 0.1505, 0.8439], ["O", 0.1908, 0.3538, 0.6378], ["O", 0.7249, 0.0573, 0.8102], ["O", 0.4895, 0.8083, 0.689], ["Hf", 0.1624, 0.9948, 0.669], ["O", 0.3581, 0.6685, 0.9633], ["Ge", 0.1024, 0.3942, 0.8407], ["O", 0.8693, 0.669, 0.9639], ["O", 0.7544, 0.3177, 0.8416], ["O", 0.1811, 0.8521, 0.6371], ["O", 0.2019, 0.1768, 0.6883], ["O", 0.3331, 0.8013, 0.8787], ["O", 0.7111, 0.0309, 0.7493], ["O", 0.1565, 0.3265, 0.9638], ["O", 0.8946, 0.8065, 0.7653], ["O", 0.5449, 0.0944, 0.9152], ["O", 0.8582, 0.3475, 0.9146], ["Hf", 0.491, 0.4959, 0.8373], ["O", 0.9293, 0.5801, 0.7942], ["O", 0.6912, 0.6769, 0.9209], ["O", 0.4588, 0.2836, 0.7398], ["O", 0.944, 0.6012, 0.7328], ["O", 0.3191, 0.1713, 0.6372], ["O", 0.1853, 0.9616, 0.9124], ["O", 0.4874, 0.9973, 0.9667], ["Hf", 0.9746, 0.2905, 0.9373], ["O", 0.1739, 0.8623, 0.9631], ["O", 0.9828, 0.4715, 0.9626], ["O", 0.9249, 0.9107, 0.8928], ["O", 0.672, 0.3392, 0.6355], ["Hf", 0.6829, 0.6955, 0.7579], ["Ge", 0.9819, 0.7033, 0.7655], ["O", 0.6859, 0.8476, 0.6366], ["O", 0.5505, 0.8373, 0.9112], ["O", 0.7707, 0.9971, 0.8626], ["Hf", 0.3587, 0.8488, 0.6645], ["Hf", 0.2991, 0.3128, 0.9313], ["O", 0.9885, 0.0006, 0.6379], ["O", 0.9974, 0.2873, 0.7479], ["O", 0.3156, 0.9769, 0.6873], ["O", 0.1718, 0.8198, 0.7639], ["Hf", 0.5039, 0.6549, 0.9364], ["O", 0.0024, 0.831, 0.691], ["O", 0.8267, 0.0218, 0.6901], ["O", 0.8154, 0.6498, 0.6363], ["O", 0.9898, 0.9888, 0.9634], ["O", 0.992, 0.3364, 0.6891], ["O", 0.6942, 0.5214, 0.7615], ["O", 0.9594, 0.2436, 0.8612], ["O", 0.3367, 0.5066, 0.6892], ["Hf", 0.4137, 0.718, 0.7837], ["O", 0.4721, 0.4789, 0.9631], ["O", 0.562, 0.6657, 0.7953], ["O", 0.2208, 0.5596, 0.7781], ["O", 0.0961, 0.2251, 0.9081], ["Ge", 0.6526, 0.0891, 0.7783], ["O", 0.5115, 0.3872, 0.8014], ["Hf", 0.346, 0.3379, 0.6665], ["Hf", 0.8176, 0.4889, 0.9345], ["Ge", 0.1224, 0.3691, 0.7747], ["O", 0.8117, 0.5241, 0.6853], ["O", 0.2113, 0.8498, 0.8247], ["Ge", 0.2435, 0.7316, 0.8463], ["O", 0.6614, 0.2542, 0.7813], ["O", 0.0028, 0.4921, 0.6354], ["O", 0.2551, 0.3207, 0.7727], ["O", 0.4956, 0.9897, 0.6363], ["O", 0.6707, 0.3497, 0.9638], ["O", 0.7186, 0.5644, 0.8397], ["O", 0.3645, 0.4934, 0.9116], ["Ge", 0.6862, 0.4881, 0.6546], ["Hf", 0.658, 0.4057, 0.7223], ["O", 0.3057, 0.1046, 0.7918], ["Hf", 0.5667, 0.2507, 0.8814], ["Hf", 0.6447, 0.0076, 0.9385], ["O", 0.0209, 0.3189, 0.8072], ["O", 0.636, 0.6398, 0.714]]}, "definitions": "The barrier for holes is the channel's valence edge less the insulator's, and that for electrons is the insulator's conduction edge less the channel's. By our own rule, the glass's valence edge passes over one filled level for every 20 anions, which in oxides usually puts it 0.2 to 0.7 eV under the highest, and with nitrogen can put it further. Its conduction edge passes over up to as many empty levels that are spread over fewer than ten atoms.", "run_times": ["r²SCAN and HSE06 on the channel's crystal (8 atoms): 8 s on 16 vCPUs (Intel Xeon).", "melt, quench and vibrations of the glass with PET-MAD, 6 runs (105 atoms): 2,201 to 2,334 s each on 4 vCPUs (AMD EPYC).", "r²SCAN relaxation of the glass in the DFT code, 6 runs (105 atoms): 218 to 777 s each on 16 vCPUs (AMD EPYC, Intel Xeon).", "levels of the glass in the DFT code, once with HSE06 and twice with dielectric-dependent PBE0, 6 runs (105 atoms): 454 to 1,635 s each on 16 vCPUs (AMD EPYC, Intel Xeon).", "melt and quench of the insulator on the channel with PET-MAD, 10 runs (279 atoms): 1,330 to 20,921 s each on 16 vCPUs (AMD EPYC).", "r²SCAN relaxation of the stack in the DFT code, 10 runs (375 atoms): 250 to 1,006 s each on 16 vCPUs (AMD EPYC, Intel Xeon)."]}